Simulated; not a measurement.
{"formula": "CdBeTe2", "space_group": "Cm", "property": "infrared spectrum", "method": {"name": "r²SCAN+rVV10, from the harmonic vibrations at Γ and the Born charges, with the response to a field in r²SCAN", "program": "dft", "known_error": "In our tests of r²SCAN on 200 measured infrared and Raman lines of 41 crystals, half of the frequencies were within 1.6% and nine in ten within 7%, soft ones worst, but no intensity was compared with a measurement."}, "notes": ["By symmetry, the optical modes are 14A′ + 7A″, seen in both Raman and infrared spectra.", "Only a few kinds of bond are examined in naming a mode's motion, so it may also stretch others.", "The lines are at their harmonic, transverse frequencies. Stability away from Γ wasn't calculated. Intensities are areas, averaged over directions and for a mole of the formula as it's written. A relative one has the largest as 100. Brackets give the direction of the field that is absorbed. Only the main shares of the kinetic energy are given.", "The values leave out spin–orbit coupling.", "The remaining notes are on the crystal's structure and ground state.", "The gap in r²SCAN+rVV10 is typically 20 to 30% too narrow, by our tests.", "With spin–orbit coupling a gap in r²SCAN+rVV10 is usually too narrow, so it needn't be nearer the real one than the gap without."], "values": {"infrared_active_lines": 21, "strongest_line_cm-1": 380, "its_intensity_km_per_mol": 287, "total_intensity_km_per_mol": 1153, "highest_polar_longitudinal_frequency_cm-1": 461, "lines": [{"frequency_cm-1": 32, "symmetry": "A″ (∥ b)", "relative_intensity": 0, "raman_active": true, "kinetic_energy": "Cd 54%, Te 46%"}, {"frequency_cm-1": 42, "symmetry": "A′ (⊥ b)", "relative_intensity": 0, "raman_active": true, "kinetic_energy": "Te 56%, Cd 42%"}, {"frequency_cm-1": 56, "symmetry": "A″ (∥ b)", "relative_intensity": 2, "raman_active": true, "kinetic_energy": "Te 68%, Cd 28%"}, {"frequency_cm-1": 67, "symmetry": "A′ (⊥ b)", "relative_intensity": 0, "raman_active": true, "kinetic_energy": "Cd 53%, Te 46%"}, {"frequency_cm-1": 73, "symmetry": "A″ (∥ b)", "relative_intensity": 0, "raman_active": true, "kinetic_energy": "Te 92%"}, {"frequency_cm-1": 81, "symmetry": "A′ (⊥ b)", "relative_intensity": 3, "raman_active": true, "kinetic_energy": "Te 67%, Cd 29%"}, {"frequency_cm-1": 123, "symmetry": "A′ (⊥ b)", "relative_intensity": 5, "raman_active": true, "kinetic_energy": "Te 69%, Cd 30%"}, {"frequency_cm-1": 130, "symmetry": "A′ (⊥ b)", "relative_intensity": 2, "raman_active": true, "kinetic_energy": "Te 90%"}, {"frequency_cm-1": 141, "symmetry": "A′ (⊥ b)", "relative_intensity": 2, "raman_active": true, "kinetic_energy": "Te 94%"}, {"frequency_cm-1": 146, "symmetry": "A″ (∥ b)", "relative_intensity": 11, "raman_active": true, "kinetic_energy": "Te 59%, Cd 41%"}, {"frequency_cm-1": 148, "symmetry": "A″ (∥ b)", "relative_intensity": 3, "raman_active": true, "kinetic_energy": "Te 56%, Cd 44%"}, {"frequency_cm-1": 153, "symmetry": "A′ (⊥ b)", "relative_intensity": 8, "raman_active": true, "kinetic_energy": "Te 56%, Cd 44%"}, {"frequency_cm-1": 157, "symmetry": "A′ (⊥ b)", "relative_intensity": 4, "raman_active": true, "kinetic_energy": "Te 60%, Cd 40%"}, {"frequency_cm-1": 160, "symmetry": "A′ (⊥ b)", "relative_intensity": 22, "raman_active": true, "kinetic_energy": "Te 55%, Cd 45%"}, {"frequency_cm-1": 162, "symmetry": "A′ (⊥ b)", "relative_intensity": 0, "raman_active": true, "kinetic_energy": "Te 58%, Cd 42%"}, {"frequency_cm-1": 361, "symmetry": "A″ (∥ b)", "relative_intensity": 29, "raman_active": true, "kinetic_energy": "Be 94%", "motion": "stretches Be–Te"}, {"frequency_cm-1": 380, "symmetry": "A″ (∥ b)", "relative_intensity": 100, "raman_active": true, "kinetic_energy": "Be 94%", "motion": "stretches Be–Te"}, {"frequency_cm-1": 416, "symmetry": "A′ (⊥ b)", "relative_intensity": 59, "raman_active": true, "kinetic_energy": "Be 95%", "motion": "stretches Be–Te"}, {"frequency_cm-1": 432, "symmetry": "A′ (⊥ b)", "relative_intensity": 72, "raman_active": true, "kinetic_energy": "Be 96%", "motion": "stretches Be–Te"}, {"frequency_cm-1": 442, "symmetry": "A′ (⊥ b)", "relative_intensity": 62, "raman_active": true, "kinetic_energy": "Be 97%", "motion": "stretches Be–Te"}, {"frequency_cm-1": 454, "symmetry": "A′ (⊥ b)", "relative_intensity": 17, "raman_active": true, "kinetic_energy": "Be 99%", "motion": "stretches Be–Te"}]}, "structure": {"cell": {"a": 14.109, "b": 4.234, "c": 7.558, "beta": 98.94}, "sites": [["Cd", "2a", 0, 0, 0], ["Cd", "2a", 0.2404, 0, 0.7276], ["Be", "2a", 0.4896, 0, 0.4739], ["Be", "2a", 0.7484, 0, 0.2456], ["Te", "2a", 0.2011, 0, 0.0803], ["Te", "2a", 0.4409, 0, 0.7684], ["Te", "2a", 0.665, 0, 0.5077], ["Te", "2a", 0.9244, 0, 0.3226]], "relaxed_in": "r²SCAN+rVV10", "starting_structure": "a calculated one from the Alexandria database"}, "ground_state": {"method": "r²SCAN+rVV10", "program": "dft", "energy_above_hull_meV_per_atom": 38, "magnetic_order": "none"}, "notes_on_the_results": {"notes": ["The Born charges, as means over directions and each element's atoms, are 2.13 for Cd, 1.63 for Be and −1.88 for Te. A line's dipole needn't follow from the mean Born charges, since their principal values run from −2.36 to −1.56 for Te.", "The remaining notes are on the crystal's structure and ground state.", "Another structure of this formula, one built by analogy in space group I-42d, lies 20 meV per atom below the crystal."]}, "run_times": {"this_property": ["r²SCAN+rVV10 finite-difference Γ-point phonons with their ground state (8 atoms, 80 k-points): 1.7 min on 16 vCPUs (AMD EPYC).", "r²SCAN DFPT permittivity and Born charges with their ground state (8 atoms, 80 k-points, 300-point k-mesh for the density and further k-points of its own for the field's response): 65 s on 16 vCPUs (AMD EPYC).", "Together these used 45 vCPU-minutes."]}}